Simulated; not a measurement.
{"formula": "Sr2Ag4In3Al", "space_group": "P-4m2", "property": "orbital make-up of the electronic states", "method": {"name": "r²SCAN, with Löwdin's projections of the states", "program": "our DFT code", "known_error": "In our tests on 61 crystals, our DFT code and VASP agreed within 0.05 eV on a centre and 1 point on a share nine times in ten, but another choice of orbitals often changes a share by 10 to 60% of itself, and typically moves a centre by 0.1 eV, or by 0.3 for an early metal's d and 0.7 for a metal's p."}, "notes": ["Our DFT code projects the states on free atoms' orbitals, made orthogonal by Löwdin's method, and our own script averages over energy, so counts and shares are approximate.", "A shell's centre is the mean energy of the middle 80% of its filled states, over all its element's atoms, and its marks are the means around their 10% and 90% points. Its count includes its share of the bonds, so a formally empty shell has one too.", "Energies are from the Fermi level, and states are counted down to −12 eV, or −17 for In 5s, In 5p and Al 3p. A shell may have gaps between its marks, so its centre is a mean and needn't be a level. Weight in a distant band can pull a mark far out, and the centre too.", "Densities of states are of both spins, and are converged to about 5%, except beside narrow peaks and in dips. Those at the Fermi level are averaged over about 0.1 eV, so beside a steep edge they take in its tail.", "The rest of the states lies in shells that aren't named, such as most elements' outer s, or in no orbital, as between the atoms. Most metals' empty p shells aren't projected on, so their neighbours' counts and shares take in part of that weight.", "The empty d shell of Sr is projected on for the shares, and not for the counts.", "The d shell of Sr is wide enough to take in part of the neighbours' states, so its weight at the Fermi level can be too high.", "These states are calculated without spin–orbit coupling, which would split In 5p."], "values": {"filled_shells": {"Ag 4d": {"electrons_per_atom": 9.8, "centre_eV": -5.16, "lower_mark_eV": -5.8, "upper_mark_eV": -4.4}, "In 5s": {"electrons_per_atom": 1.5, "centre_eV": -5.6, "lower_mark_eV": -7.6, "upper_mark_eV": -1.6}, "In 5p": {"electrons_per_atom": 2.6, "centre_eV": -2.19, "lower_mark_eV": -5.6, "upper_mark_eV": -0.3}, "Al 3p": {"electrons_per_atom": 2.5, "centre_eV": -2.45, "lower_mark_eV": -6.4, "upper_mark_eV": -0.3}}, "states_at_the_fermi_level_per_eV_per_atom": 0.53, "mean_states_per_eV_per_atom_in_ranges_from_the_fermi_level": {"−1.5 to 0 eV": 0.45, "−0.3 to 0 eV": 0.48, "0 to 0.3 eV": 0.49, "0 to 1.5 eV": 0.4}, "shares_at_the_fermi_level_percent": {"In 5p": 47, "Sr 4d": 23, "Al 3p": 11, "Ag 4d": 5, "In 5s": 3, "the rest": 11}, "states_at_the_fermi_level_per_eV_per_atom_of_its_element": {"Sr 4d": 0.63, "Ag 4d": 0.068, "In 5s": 0.054, "In 5p": 0.83, "Al 3p": 0.57}}, "structure": {"cell": {"a": 4.566, "c": 11.76}, "sites": [["Sr", "2g", 0, 0.5, 0.2544], ["Ag", "1a", 0, 0, 0], ["Ag", "1b", 0.5, 0.5, 0], ["Ag", "2g", 0, 0.5, 0.6299], ["In", "1c", 0.5, 0.5, 0.5], ["In", "2g", 0, 0.5, 0.8643], ["Al", "1d", 0, 0, 0.5]], "relaxed_in": "r²SCAN", "starting_structure": "a calculated one from the Alexandria database"}, "ground_state": {"method": "r²SCAN", "program": "our DFT code", "energy_above_hull_meV_per_atom": 68, "magnetic_order": "none"}, "notes_on_the_results": {"notes": ["Within 1.5 eV of the Fermi level the density of states, per eV and atom and averaged over about 0.1 eV, is highest (0.54) at −0.50 eV. Within 1.5 eV of the Fermi level it is lowest (0.32) at +1.15 eV."]}, "run_times": {"this_property": ["Our DFT code, r²SCAN single point with density of states, 2 runs (10 atoms, 192 k-points, 1,350-point k-mesh for the density of states): 37 to 41 s each on 16 vCPUs (AMD EPYC).", "Of these, the runs added for the analysis of the shells (methods run: r²SCAN) used 9.9 vCPU-minutes.", "Of these, the runs added for the analysis of the Fermi level (methods run: r²SCAN) used 11 vCPU-minutes.", "A calculation may also rest on runs that weren't added for it."]}}